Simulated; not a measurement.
{"formula": "MgInAlTe4", "space_group": "I-4", "property": "point defect", "of": {"defect": "Li on Mg's site"}, "method": {"name": "HSE06 supercell at one k-point, with the atoms held where r²SCAN+rVV10 left them after a search in PBEsol, and corrected for its size", "program": "VASP 6.6.1, with our DFT code for the band gap and the permittivities, and pydefect 0.10.1 for the correction", "known_error": "Only two deep acceptors' levels were checked, which were 0.06 and 0.13 eV deeper than measured; it binds localised holes less deeply than our study in r²SCAN, by up to 2 eV in the widest gaps."}, "notes": ["Charges from +1 to −1 were calculated, in a supercell of 56 atoms whose images lie 12.4 Å apart. There, at one mean-value k-point, away from Γ, VASP relaxed eight defect structures with PBEsol, and then, with r²SCAN+rVV10, the best at each charge that the defect held. A relaxation stops, often at its first step in the second functional, once it is predicted to gain under 4 meV more in the first or 8 meV in the second, and that gain is counted. One that runs out of steps may have up to 50 meV left. The size correction (after Kumagai and Oba) uses a static permittivity of 9.2 to 10.1 by axis.", "Only the nearest neighbours are listed, so longer bonds may be left out.", "The remaining notes are on the crystal's structure and ground state.", "The gap in r²SCAN+rVV10 is typically 20 to 30% too narrow, by our tests.", "With spin–orbit coupling a gap in r²SCAN+rVV10 is usually too narrow, so it needn't be nearer the real one than the gap without."], "caution": "Some of these results are doubtful; see the notes after them.", "structure": {"cell": {"a": 6.198, "c": 12.212}, "sites": [["Mg", "2a", 0, 0, 0], ["In", "2c", 0, 0.5, 0.25], ["Al", "2b", 0, 0, 0.5], ["Te", "8g", 0.2144, 0.2608, 0.6303]], "relaxed_in": "r²SCAN+rVV10", "starting_structure": "a calculated one, made by putting other elements into a structure from the Materials Project or the Crystallography Open Database and relaxing it with the learned potential PET-OMat"}, "values": {"host_band_gap_eV": 2.18, "stable_charges": [0, -1], "further_charges_may_be_stable": true, "transition_levels": [{"charges": "0/-1", "above_valence_band_eV": null, "below_conduction_band_eV": null}]}, "ground_state": {"method": "r²SCAN+rVV10", "program": "our DFT code", "energy_above_hull_meV_per_atom": 0, "magnetic_order": "none"}, "notes_on_the_results": {"notes": ["VASP then ran HSE06 on two of the defect's structures and on the perfect cell, with the atoms held. Those are the states that were stable in r²SCAN or might become so, and the hybrid hasn't tested any other charge. The valence-band top is the perfect cell's highest level, moved by r²SCAN's step from its k-point to the true top, and the gap of 2.2 eV is HSE06's by our DFT code. These values leave out spin–orbit coupling, which narrows the ground state's gap by 0.24 eV.", "As the Fermi level rises through the gap, the defect's charge goes from 0 to −1. (0/−1) isn't settled: at a charge of 0, the study in r²SCAN, with self-interaction taken out, traps its hole, and the hybrid binds it less than that study does, and by under 0.6 eV if at all, on a structure from that study. It isn't known whether the defect can turn positive.", "Counting from the valence-band top, the study from r²SCAN+rVV10's energies, in the same gap, has (0/−1) at 0.35 eV. That study's energy at a charge of 0 isn't plain r²SCAN's, whose self-interaction tends to spread a carrier. The trapped hole's energy is taken from its orbital, as calculated in the same structure without that carrier.", "At a charge of −1, it has 4 Te at 2.76 Å, where Mg had 4 Te at 2.80 Å.", "With self-interaction taken out, the study in r²SCAN traps a hole 0.35 eV from the valence-band top, at a charge of 0. Methods can differ by half an eV or more on such a carrier, even on one structure.", "These further numbers aren't settled. A state at a charge of 0 isn't counted, since a carrier is bound less than in r²SCAN with its self-interaction taken out. If it is counted, then by HSE06's own states, at 0 and −1, (0/−1) lies 0.20 eV above the valence-band top.", "No starting structure put a second hole into the first one's distortion, so a state with two may lie lower than any here, which would deepen its level or add one."]}, "run_times": {"this_property": ["Our DFT code, r²SCAN single point, 2 runs (7 atoms): 9 s (36 k-points) and 17 s (200 k-points) on 4 vCPUs (AMD EPYC).", "Our DFT code, r²SCAN single point with band energies, 2 runs (7 atoms, 36 k-points): 12 s (bands at 27 k-points) and 20 s (bands at 62 k-points) on 4 vCPUs (AMD EPYC).", "Our DFT code, HSE06 single point with band energies (7 atoms, 4×4×4 k-mesh, bands at 2 k-points): 43 s on 16 vCPUs (AMD EPYC).", "Our DFT code, r²SCAN single point with band energies (7 atoms, 75 k-points, bands at 4 k-points): 11 s on 4 vCPUs (Intel Xeon 6975P-C).", "Our DFT code, r²SCAN DFPT Γ-point phonons, permittivity and Born charges with their ground state (7 atoms, 75 k-points, 7×7×7 k-mesh for the density and further k-points of its own for the field's response): 2.9 min on 4 vCPUs (AMD EPYC).", "pydefect, finite-size charge corrections, 11 runs: 2 to 3 s each on 4 vCPUs, summing to 30 s.", "Its runs, timed or not, include those on the perfect crystal, and the semilocal search for the defect's structures."]}}